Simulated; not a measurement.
{"material": "Si₀.₈₇₅Sn₀.₁₂₅/Si₀.₀₉₃₇₅Ge₀.₉₀₆₂₅ on Si₀.₀₉₃₇₅Ge₀.₉₀₆₂₅(001)", "family": "junctions of silicon, germanium and tin", "design": {"substrate": "Si0.09375Ge0.90625", "face": "001", "first": "Si0.875Sn0.125", "second": "Si0.09375Ge0.90625"}, "junction": "Si₀.₈₇₅Sn₀.₁₂₅/Si₀.₀₉₃₇₅Ge₀.₉₀₆₂₅ on Si₀.₀₉₃₇₅Ge₀.₉₀₆₂₅(001)", "substrate": "Si0.09375Ge0.90625", "face": "001", "method": "VASP. Each layer is strained to the substrate's lattice and relaxed in r²SCAN+rVV10. Its band edges are HSE06's, plus the shift that spin–orbit coupling gives the valence edge in r²SCAN. A superlattice of the two, relaxed in r²SCAN, lines them up. An alloy's conduction edge is the centre of its lowest unfolded valley. Its valence edge comes from the centre of its cell's three top levels, split again by the standard three-band formula, with its parents' calculated splitting under this strain and the cell's own strength of spin–orbit coupling.", "check_against_measurements": {"summary": "Against 19 measured junctions on (001), the barrier for holes missed by 0.10 eV on average, which passed narrowly. Most were measured by only one laboratory each, 17 have pure silicon as one side, and only three differ in tin, by up to 10%. The four barriers for electrons all join silicon to alloys with at most 35% germanium, so those in germanium-rich or tin alloys are unchecked, as are junctions of germanium with its tin alloys, the (110) face and the gaps.", "properties": {"barrier for holes": {"bar": "met", "least_change_taken_as_resolved": "0.2 eV"}, "barrier for electrons": {"bar": "missed, with only four measured junctions against the six needed, though those were 0.05 eV off on average", "least_change_taken_as_resolved": "0.2 eV"}}}, "limits": "The atoms are at rest and the interfaces abrupt. Each layer is taken as coherent and uniform, whether or not it could be grown so. This method's gaps are mostly too small, by up to about 0.3 eV in cubic III–V compounds, 0.5 in cubic II–VI ones and 0.9 in ZnO, so it can close a narrow gap that is really open. Against the centre of the top levels in cells of 256 atoms, in r²SCAN without spin–orbit coupling, an alloy's valence edge was mostly within 0.04 eV, but up to 0.12 too low in alloys of very unlike anions, whose highest, partly localised level lay up to 0.18 above it. The small cell also mixes the valleys, so the conduction edge can lie 0.3 eV above the cell's lowest level, and is then uncertain by about 0.1.", "definition": "A barrier is the step in energy that a carrier meets in passing from the first layer into the second, as the mean of the superlattice's two interfaces. For electrons it is the second layer's conduction edge less the first's, and for holes the first layer's valence edge less the second's.", "barriers_eV": {"HSE06": {"electrons": 0.476, "holes": -0.295}, "HSE06 with spin–orbit coupling": {"electrons": 0.476, "holes": -0.35}}, "alignment_as_calculated": "of type II, with electrons in the first layer and holes in the second, whose edges lie 0.33 eV apart", "first_layer": {"material": "Si0.875Sn0.125", "cell": "one special quasirandom structure of 32 atoms", "unstrained_a_by_Vegards_law_A": 5.569, "mean_strain_in_plane_percent": 1.1, "strain_along_growth_axis_percent": -0.97, "mean_tensile_stress_in_plane_GPa": 1.8, "mean_bond_lengths_A": {"Si–Si": 2.384, "Si–Sn": 2.546, "Sn–Sn": 2.701}, "band_gap_eV": {"HSE06": 0.719, "HSE06 with spin–orbit coupling": 0.685}, "HSE06_valleys_above_conduction_edge_eV": {"Δ": [0.24, 0.24, 0.0], "X": [0.3, 0.32, 0.09], "L": [0.85, 0.83, 0.86, 0.84], "Γ": [1.87]}, "splitting_of_top_two_valence_bands_from_its_parents_under_this_strain_eV": 0.109, "small_cells_own_highest_level_above_the_valence_edge_eV": -0.014, "structure_before_relaxing": {"cell_A": [[7.962, 0.0, 0.0], [0.0, 7.962, 0.0], [0.0, 0.0, 11.025]], "symbols": ["Si", "Si", "Si", "Si", "Si", "Si", "Si", "Si", "Si", "Si", "Si", "Si", "Si", "Si", "Si", "Si", "Si", "Si", "Si", "Sn", "Si", "Sn", "Si", "Sn", "Si", "Si", "Si", "Si", "Si", "Si", "Sn", "Si"], "positions_A": [[0.0, 0.0, 0.689], [1.991, 0.0, 2.067], [1.991, 1.991, 3.445], [0.0, 1.991, 4.823], [0.0, 0.0, 6.201], [1.991, 0.0, 7.579], [1.991, 1.991, 8.957], [0.0, 1.991, 10.335], [0.0, 3.981, 0.689], [1.991, 3.981, 2.067], [1.991, 5.972, 3.445], [0.0, 5.972, 4.823], [0.0, 3.981, 6.201], [1.991, 3.981, 7.579], [1.991, 5.972, 8.957], [0.0, 5.972, 10.335], [3.981, 0.0, 0.689], [5.972, 0.0, 2.067], [5.972, 1.991, 3.445], [3.981, 1.991, 4.823], [3.981, 0.0, 6.201], [5.972, 0.0, 7.579], [5.972, 1.991, 8.957], [3.981, 1.991, 10.335], [3.981, 3.981, 0.689], [5.972, 3.981, 2.067], [5.972, 5.972, 3.445], [3.981, 5.972, 4.823], [3.981, 3.981, 6.201], [5.972, 3.981, 7.579], [5.972, 5.972, 8.957], [3.981, 5.972, 10.335]]}, "structure_after_relaxing": {"cell_A": [[7.962, 0.0, 0.0], [0.0, 7.962, 0.0], [0.0, 0.0, 11.03]], "symbols": ["Si", "Si", "Si", "Si", "Si", "Si", "Si", "Si", "Si", "Si", "Si", "Si", "Si", "Si", "Si", "Si", "Si", "Si", "Si", "Sn", "Si", "Sn", "Si", "Sn", "Si", "Si", "Si", "Si", "Si", "Si", "Sn", "Si"], "positions_A": [[0.022, 0.001, 0.69], [1.955, -0.016, 2.095], [1.876, 2.004, 3.326], [0.04, 2.004, 4.764], [0.131, -0.009, 6.049], [1.94, -0.039, 7.578], [1.88, 1.99, 8.859], [0.029, 2.018, 10.352], [0.043, 3.993, 0.714], [1.956, 3.993, 2.095], [1.969, 5.947, 3.447], [0.021, 5.953, 4.792], [0.026, 3.988, 6.146], [1.956, 4.013, 7.585], [1.96, 5.967, 8.997], [0.131, 5.964, 10.465], [3.961, -0.087, 0.815], [6.009, -0.037, 2.069], [6.088, 1.987, 3.353], [3.948, 2.0, 4.775], [3.835, -0.115, 6.182], [6.004, 0.068, 7.484], [6.098, 2.118, 8.95], [3.967, 2.011, 10.356], [3.946, 4.074, 0.84], [6.011, 4.016, 2.073], [5.994, 5.97, 3.474], [3.958, 5.943, 4.807], [3.966, 4.071, 6.276], [6.015, 3.927, 7.486], [5.976, 5.869, 9.105], [3.834, 5.96, 10.48]]}}, "second_layer": {"material": "Si0.09375Ge0.90625", "cell": "one special quasirandom structure of 32 atoms", "unstrained_a_by_Vegards_law_A": 5.63, "mean_strain_in_plane_percent": 0.0, "strain_along_growth_axis_percent": -0.07, "mean_tensile_stress_in_plane_GPa": 0.1, "mean_bond_lengths_A": {"Ge–Ge": 2.444, "Si–Ge": 2.407, "Si–Si": 2.369}, "band_gap_eV": {"HSE06": 0.9, "HSE06 with spin–orbit coupling": 0.811}, "HSE06_valleys_above_conduction_edge_eV": {"L": [0.03, 0.0, 0.0, 0.01], "Δ": [0.14, 0.14, 0.12], "X": [0.27, 0.29, 0.25], "Γ": [0.27]}, "splitting_of_top_two_valence_bands_from_its_parents_under_this_strain_eV": 0.0, "small_cells_own_highest_level_above_the_valence_edge_eV": 0.001, "structure_before_relaxing": {"cell_A": [[7.962, 0.0, 0.0], [0.0, 7.962, 0.0], [0.0, 0.0, 11.26]], "symbols": ["Si", "Si", "Ge", "Ge", "Ge", "Ge", "Ge", "Ge", "Ge", "Ge", "Ge", "Ge", "Ge", "Ge", "Ge", "Ge", "Ge", "Ge", "Si", "Ge", "Ge", "Ge", "Ge", "Ge", "Ge", "Ge", "Ge", "Ge", "Ge", "Ge", "Ge", "Ge"], "positions_A": [[0.0, 0.0, 0.704], [1.991, 0.0, 2.111], [1.991, 1.991, 3.519], [0.0, 1.991, 4.926], [0.0, 0.0, 6.334], [1.991, 0.0, 7.741], [1.991, 1.991, 9.149], [0.0, 1.991, 10.556], [0.0, 3.981, 0.704], [1.991, 3.981, 2.111], [1.991, 5.972, 3.519], [0.0, 5.972, 4.926], [0.0, 3.981, 6.334], [1.991, 3.981, 7.741], [1.991, 5.972, 9.149], [0.0, 5.972, 10.556], [3.981, 0.0, 0.704], [5.972, 0.0, 2.111], [5.972, 1.991, 3.519], [3.981, 1.991, 4.926], [3.981, 0.0, 6.334], [5.972, 0.0, 7.741], [5.972, 1.991, 9.149], [3.981, 1.991, 10.556], [3.981, 3.981, 0.704], [5.972, 3.981, 2.111], [5.972, 5.972, 3.519], [3.981, 5.972, 4.926], [3.981, 3.981, 6.334], [5.972, 3.981, 7.741], [5.972, 5.972, 9.149], [3.981, 5.972, 10.556]]}, "structure_after_relaxing": {"cell_A": [[7.962, 0.0, 0.0], [0.0, 7.962, 0.0], [0.0, 0.0, 11.253]], "symbols": ["Si", "Si", "Ge", "Ge", "Ge", "Ge", "Ge", "Ge", "Ge", "Ge", "Ge", "Ge", "Ge", "Ge", "Ge", "Ge", "Ge", "Ge", "Si", "Ge", "Ge", "Ge", "Ge", "Ge", "Ge", "Ge", "Ge", "Ge", "Ge", "Ge", "Ge", "Ge"], "positions_A": [[0.022, 0.004, 0.732], [1.964, 0.001, 2.088], [1.985, 1.96, 3.487], [-0.025, 1.986, 4.893], [-0.004, 0.005, 6.322], [1.99, 0.005, 7.73], [1.986, 1.987, 9.149], [0.006, 1.959, 10.58], [-0.004, 3.977, 0.71], [1.99, 3.981, 2.109], [1.985, 6.003, 3.487], [0.004, 5.975, 4.917], [0.0, 3.976, 6.317], [1.986, 3.976, 7.736], [1.986, 5.976, 9.149], [0.001, 6.003, 10.586], [3.957, 0.004, 0.732], [5.998, 0.027, 2.11], [5.975, 1.985, 3.509], [4.004, 1.982, 4.887], [3.985, 0.005, 6.323], [5.972, 0.0, 7.736], [5.978, 1.982, 9.156], [3.978, 1.985, 10.555], [3.986, 3.977, 0.709], [5.972, 3.954, 2.133], [5.975, 5.976, 3.511], [3.976, 5.98, 4.911], [3.981, 3.976, 6.317], [5.976, 3.981, 7.743], [5.977, 5.98, 9.156], [3.982, 5.977, 10.561]]}}, "superlattice_before_relaxing": {"cell_A": [[7.962, 0.0, 0.0], [0.0, 7.962, 0.0], [0.0, 0.0, 33.424]], "symbols": ["Si", "Si", "Si", "Si", "Si", "Si", "Si", "Si", "Si", "Si", "Si", "Si", "Si", "Si", "Si", "Si", "Si", "Si", "Si", "Sn", "Si", "Sn", "Si", "Sn", "Si", "Si", "Si", "Si", "Si", "Si", "Sn", "Si", "Si", "Si", "Si", "Si", "Si", "Si", "Si", "Si", "Si", "Si", "Si", "Sn", "Si", "Si", "Si", "Si", "Si", "Si", "Ge", "Ge", "Ge", "Ge", "Ge", "Ge", "Ge", "Ge", "Ge", "Ge", "Ge", "Ge", "Ge", "Ge", "Ge", "Ge", "Si", "Ge", "Ge", "Ge", "Ge", "Ge", "Ge", "Ge", "Ge", "Ge", "Ge", "Ge", "Ge", "Ge", "Si", "Si", "Ge", "Ge", "Ge", "Ge", "Ge", "Ge", "Ge", "Ge", "Si", "Ge", "Ge", "Ge", "Ge", "Ge"], "positions_A": [[0.022, 0.001, 0.69], [1.955, 7.946, 2.095], [1.876, 2.004, 3.326], [0.04, 2.004, 4.764], [0.131, 7.953, 6.049], [1.94, 7.923, 7.578], [1.88, 1.99, 8.859], [0.029, 2.018, 10.352], [0.043, 3.993, 0.714], [1.956, 3.993, 2.095], [1.969, 5.947, 3.447], [0.021, 5.953, 4.792], [0.026, 3.988, 6.146], [1.956, 4.013, 7.585], [1.96, 5.967, 8.997], [0.131, 5.964, 10.465], [3.961, 7.875, 0.815], [6.009, 7.925, 2.069], [6.088, 1.987, 3.353], [3.948, 2.0, 4.775], [3.835, 7.847, 6.182], [6.004, 0.068, 7.484], [6.098, 2.118, 8.95], [3.967, 2.011, 10.356], [3.946, 4.074, 0.84], [6.011, 4.016, 2.073], [5.994, 5.97, 3.474], [3.958, 5.943, 4.807], [3.966, 4.071, 6.276], [6.015, 3.927, 7.486], [5.976, 5.869, 9.105], [3.834, 5.96, 10.48], [0.022, 0.001, 11.72], [1.955, 7.946, 13.125], [1.876, 2.004, 14.356], [0.04, 2.004, 15.794], [0.043, 3.993, 11.744], [1.956, 3.993, 13.125], [1.969, 5.947, 14.477], [0.021, 5.953, 15.822], [3.961, 7.875, 11.845], [6.009, 7.925, 13.099], [6.088, 1.987, 14.383], [3.948, 2.0, 15.805], [3.946, 4.074, 11.87], [6.011, 4.016, 13.103], [5.994, 5.97, 14.504], [3.958, 5.943, 15.837], [0.022, 0.004, 17.277], [1.964, 0.001, 18.633], [1.985, 1.96, 20.032], [7.938, 1.986, 21.438], [7.958, 0.005, 22.868], [1.99, 0.005, 24.275], [1.986, 1.987, 25.694], [0.006, 1.959, 27.125], [7.958, 3.977, 17.255], [1.99, 3.981, 18.654], [1.985, 6.003, 20.032], [0.004, 5.975, 21.462], [0.0, 3.976, 22.862], [1.986, 3.976, 24.281], [1.986, 5.976, 25.694], [0.001, 6.003, 27.131], [3.957, 0.004, 17.277], [5.998, 0.027, 18.655], [5.975, 1.985, 20.054], [4.004, 1.982, 21.432], [3.985, 0.005, 22.868], [5.972, 0.0, 24.281], [5.978, 1.982, 25.701], [3.978, 1.985, 27.1], [3.986, 3.977, 17.254], [5.972, 3.954, 18.678], [5.975, 5.976, 20.056], [3.976, 5.98, 21.456], [3.981, 3.976, 22.862], [5.976, 3.981, 24.288], [5.977, 5.98, 25.701], [3.982, 5.977, 27.106], [0.022, 0.004, 28.53], [1.964, 0.001, 29.886], [1.985, 1.96, 31.285], [7.938, 1.986, 32.69], [7.958, 3.977, 28.507], [1.99, 3.981, 29.907], [1.985, 6.003, 31.285], [0.004, 5.975, 32.715], [3.957, 0.004, 28.53], [5.998, 0.027, 29.908], [5.975, 1.985, 31.307], [4.004, 1.982, 32.684], [3.986, 3.977, 28.506], [5.972, 3.954, 29.931], [5.975, 5.976, 31.309], [3.976, 5.98, 32.709]]}, "superlattice_after_relaxing": {"cell_A": [[7.962, 0.0, 0.0], [0.0, 7.962, 0.0], [0.0, 0.0, 33.424]], "symbols": ["Si", "Si", "Si", "Si", "Si", "Si", "Si", "Si", "Si", "Si", "Si", "Si", "Si", "Si", "Si", "Si", "Si", "Si", "Si", "Sn", "Si", "Sn", "Si", "Sn", "Si", "Si", "Si", "Si", "Si", "Si", "Sn", "Si", "Si", "Si", "Si", "Si", "Si", "Si", "Si", "Si", "Si", "Si", "Si", "Sn", "Si", "Si", "Si", "Si", "Si", "Si", "Ge", "Ge", "Ge", "Ge", "Ge", "Ge", "Ge", "Ge", "Ge", "Ge", "Ge", "Ge", "Ge", "Ge", "Ge", "Ge", "Si", "Ge", "Ge", "Ge", "Ge", "Ge", "Ge", "Ge", "Ge", "Ge", "Ge", "Ge", "Ge", "Ge", "Si", "Si", "Ge", "Ge", "Ge", "Ge", "Ge", "Ge", "Ge", "Ge", "Si", "Ge", "Ge", "Ge", "Ge", "Ge"], "positions_A": [[-0.009, -0.038, 0.725], [1.975, 7.932, 2.044], [1.874, 2.013, 3.255], [0.06, 2.007, 4.737], [0.143, 7.943, 6.01], [1.94, 7.919, 7.557], [1.878, 1.992, 8.836], [0.035, 2.025, 10.333], [-0.014, 4.006, 0.692], [1.977, 3.997, 1.983], [2.002, 5.93, 3.387], [0.032, 5.943, 4.73], [0.035, 3.991, 6.114], [1.956, 4.015, 7.564], [1.962, 5.964, 8.979], [0.139, 5.961, 10.451], [3.996, 7.962, 0.762], [5.994, 7.937, 2.085], [6.093, 1.987, 3.363], [3.93, 2.004, 4.744], [3.83, 7.849, 6.156], [6.009, 0.067, 7.455], [6.1, 2.121, 8.93], [3.962, 2.021, 10.342], [3.999, 3.971, 0.718], [5.991, 3.992, 2.063], [5.966, 5.96, 3.451], [3.954, 5.933, 4.795], [3.963, 4.065, 6.26], [6.019, 3.927, 7.46], [5.975, 5.866, 9.091], [3.827, 5.953, 10.472], [0.027, 0.007, 11.691], [1.948, 7.959, 13.113], [1.868, 1.978, 14.411], [-0.018, 1.955, 15.805], [0.055, 3.994, 11.743], [1.943, 3.995, 13.179], [1.954, 5.994, 14.502], [-0.01, 6.012, 15.852], [3.952, 7.877, 11.823], [6.011, 7.928, 13.053], [6.09, 1.981, 14.334], [3.996, 1.983, 15.798], [3.929, 4.076, 11.885], [6.018, 4.024, 13.084], [6.007, 5.991, 14.471], [3.988, 5.991, 15.794], [0.007, 0.009, 17.207], [1.943, -0.017, 18.603], [1.988, 1.964, 19.988], [7.939, 1.989, 21.415], [7.959, 0.021, 22.882], [1.995, 0.01, 24.292], [1.99, 1.987, 25.724], [0.008, 1.958, 27.161], [7.946, 3.975, 17.167], [1.968, 4.004, 18.616], [1.949, 6.004, 20.033], [0.006, 5.976, 21.504], [0.001, 3.963, 22.878], [1.99, 3.971, 24.297], [1.987, 5.975, 25.717], [0.003, 6.0, 27.167], [3.965, -0.113, 17.299], [6.015, 0.007, 18.648], [5.97, 1.991, 20.023], [4.001, 1.985, 21.413], [3.983, 0.006, 22.863], [5.968, 0.005, 24.296], [5.974, 1.982, 25.731], [3.976, 1.984, 27.137], [3.994, 4.104, 17.26], [5.992, 3.981, 18.659], [6.006, 5.977, 20.074], [3.97, 5.98, 21.437], [3.979, 3.977, 22.859], [5.972, 3.976, 24.304], [5.977, 5.98, 25.726], [3.981, 5.975, 27.144], [0.026, 0.003, 28.575], [1.967, 0.001, 29.944], [1.984, 1.952, 31.365], [7.932, 1.975, 32.789], [7.961, 3.974, 28.56], [1.996, 3.974, 29.972], [1.998, 6.003, 31.348], [-0.008, 5.976, 32.748], [3.955, 0.007, 28.572], [5.997, 0.03, 29.951], [5.979, 1.975, 31.374], [4.013, 1.969, 32.773], [3.985, 3.97, 28.553], [5.969, 3.945, 29.987], [5.964, 5.981, 31.349], [3.99, 5.984, 32.796]]}, "run_times": ["r²SCAN+rVV10 relaxation of a strained layer in VASP, 2 runs (32 atoms): 964 to 4,937 s each on 16 vCPUs (AMD EPYC, Intel Xeon).", "r²SCAN and HSE06 levels of a strained layer in VASP, 2 runs (32 atoms): 705 to 2,703 s each on 16 vCPUs (AMD EPYC, Intel Xeon).", "r²SCAN levels of a strained layer, without and with spin–orbit coupling, in VASP, 2 runs (32 atoms): 414 to 797 s each on 16 vCPUs (AMD EPYC, Intel Xeon).", "r²SCAN relaxation of the superlattice in VASP (96 atoms): 1,432 s on 60 vCPUs (AMD EPYC)."]}